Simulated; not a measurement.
{"formula": "Sr3SnN", "space_group": "C2/m", "property": "orbital make-up of the electronic states", "method": {"name": "r²SCAN+rVV10, with Löwdin's projections of the states", "program": "our DFT code", "known_error": "In our tests on 61 crystals, our DFT code and VASP agreed within 0.05 eV on a centre and 1 point on a share nine times in ten, but another choice of orbitals often changes a share by 10 to 60% of itself, and typically moves a centre by 0.1 eV, or by 0.3 for an early metal's d and 0.7 for a metal's p."}, "notes": ["Our DFT code projects the states on free atoms' orbitals, made orthogonal by Löwdin's method, and our own script averages over energy, so counts and shares are approximate.", "A shell's centre is the mean energy of the middle 80% of its filled states, over all its element's atoms, and its marks are the means around their 10% and 90% points. Its count includes its share of the bonds, so a formally empty shell has one too.", "What a shell has below the lowest energy that is counted, as in the 2s bands of N, O and F, is left out, so its count can be short.", "Energies are from the valence-band top, and states are counted down to −12 eV, or −17 for Sn 5s. A shell may have gaps between its marks, so its centre is a mean and needn't be a level. Weight in a distant band can pull a mark far out, and the centre too.", "The shares of the highest filled and the lowest empty state are means over any states that are degenerate with them. Those within 0.3 eV can differ, since a flatter band nearby can outweigh that state.", "The rest of the states lies in shells that aren't named, such as most elements' outer s, or in no orbital, as between the atoms. Most metals' empty p shells aren't projected on, so their neighbours' counts and shares take in part of that weight.", "The empty d shell of Sr is projected on for the shares, and not for the counts.", "The d shell of Sr is wide enough to take in part of the neighbours' states, so its weight in the filled states can be too high.", "These states are calculated without spin–orbit coupling, which would split Sn 5p."], "caution": "The crystal's structure or ground state is in some doubt; see the notes after the results.", "structure": {"cell": {"a": 11.989, "b": 7.824, "c": 6.568, "beta": 104.53}, "sites": [["Sr", "4i", 0.1628, 0, 0.3248], ["Sr", "8j", 0.0847, 0.2154, 0.7895], ["Sn", "4i", 0.3627, 0, 0.7989], ["N", "2a", 0, 0, 0], ["N", "2c", 0, 0, 0.5]], "relaxed_in": "r²SCAN+rVV10", "starting_structure": "a calculated one from the Open Quantum Materials Database"}, "values": {"filled_shells": {"Sn 5s": {"electrons_per_atom": 1.7, "centre_eV": -6.5, "lower_mark_eV": -7.0, "upper_mark_eV": -5.6}, "Sn 5p": {"electrons_per_atom": 3.9, "centre_eV": -0.99, "lower_mark_eV": -2.1, "upper_mark_eV": -0.4}, "N 2p": {"electrons_per_atom": 4.8, "centre_eV": -1.41, "lower_mark_eV": -2.1, "upper_mark_eV": -0.7}}, "shares_within_0.3_eV_of_the_valence_band_top_percent": {"Sn 5p": 59, "Sr 4d": 23, "N 2p": 13, "the rest": 6}, "shares_within_0.3_eV_of_the_conduction_band_bottom_percent": {"Sn 5p": 49, "Sr 4d": 25, "Sn 5s": 6, "N 2p": 5, "the rest": 15}, "shares_of_the_highest_filled_state_percent": {"Sn 5p": 61, "N 2p": 20, "Sr 4d": 16, "the rest": 3}, "shares_of_the_lowest_empty_state_percent": {"Sn 5p": 41, "Sn 5s": 14, "Sr 4d": 10, "N 2p": 3, "the rest": 33}}, "ground_state": {"method": "r²SCAN+rVV10", "program": "our DFT code", "energy_above_hull_meV_per_atom": 23, "magnetic_order": "none"}, "notes_on_the_results": {"notes": ["The remaining notes are on the crystal's structure and ground state.", "Another structure of this formula, one from OQMD in space group Pm-3m, lies 12 meV per atom below the crystal.", "In r²SCAN+rVV10, a gap as narrow as this crystal's is often half the real one, or less."]}, "run_times": {"this_property": ["Our DFT code, r²SCAN+rVV10 single point with density of states, 2 runs (10 atoms, 5×5×5 k-mesh, 9×9×9 k-mesh for the density of states): 23 to 44 s each on 16 vCPUs.", "Of these, the runs added for the analysis of the shells (methods run: r²SCAN+rVV10) used 6.1 vCPU-minutes.", "Of these, the runs added for the analysis of the band edges (methods run: r²SCAN+rVV10) used 12 vCPU-minutes.", "A calculation may also rest on runs that weren't added for it."]}}